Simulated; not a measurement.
{"material": "amorphous SiO₂/largely crystalline HfO₂ with an oxide layer of 75% V and 25% W", "family": "dipole layers between amorphous silica and largely crystalline hafnia", "design": {"dopant": "W", "codopant": "V", "share": 75}, "added_cations_1e14_per_cm2": {"V": 5.44, "W": 1.81}, "method": "Learned potentials made this structure. NEP89 quenched the two films, and PET-MAD relaxed them, and then, with every mass set to 25 u, melted the middle of the stack at 5000 K, held it at 3200 K for 4.5 ps, cooled it to 1400 K in 9 ps and then to 100 K, and relaxed it. r²SCAN at 500 eV (PAW, Γ point, dipole correction) then relaxed it for up to 12 steps, towards 0.12 eV/Å. Atoms tagged 0 stayed where the potentials put them, and those tagged 2 moved as one body. The undoped stacks' and crystalline oxides' values were calculated beforehand in the DFT code, with the same PAW files. A threshold shift is the vacuum step of a blank, which is the same stack with a layer of HfO₂, less this stack's.", "check_against_measurements": "This method missed its check: for six elements, differences between mean shifts were 0.32 V off, where 0.25 was allowed and predicting no change gives 0.44. That supports a large change's direction, and not its size. The other quantities are unchecked. No measured shift was compared for V. No measured shift was compared for W.", "limits": "There is no silicon channel, gate metal or fixed charge, and the layer was put at the interface by hand. The potentials have no explicit long-range electrostatics. PET-MAD's energies favour large dipoles more than r²SCAN's do, so it probably exaggerates differences between layers. The slab's free faces can set its gap. The melt's height is fixed by an assumed volume for each oxide, which the added thickness mostly repeats.", "note": "This is one small glass. Its step scatters from glass to glass by 0.6 to 1.2 V, depending on the layer, so only the mean of many is a prediction. A state's shares are as the DFT code divides it among the atoms, and another division would give other shares.", "zero_of_the_shifts": "The blank only adds HfO₂ to HfO₂, which should shift nothing, yet its vacuum step lies 0.26 ± 0.05 V from that of the stack with no layer, for an unknown cause. So the zero of these shifts is unsure by about that much, and those from the blank were mostly more negative than the measured ones. This layer's mean shift is negative from the blank and positive from the stack with no layer, so the calculation doesn't show which way it moves a threshold.", "threshold_shift_of_all_cells_V": {"mean": -0.19, "standard_error": 0.072, "cells": 119, "mean_from_the_stack_with_no_layer": 0.081}, "r2SCAN": {"vacuum_step_hafnia_less_silica_eV": -0.515, "slab_gap_eV": 1.674, "highest_filled_state_shares": {"Si": 0.0, "O": 0.95, "Hf": 0.05, "V": 0.0, "W": 0.0}, "lowest_empty_state_shares": {"Si": 0.0, "O": 0.24, "Hf": 0.02, "V": 0.73, "W": 0.0}, "threshold_shift_V": -1.326, "largest_force_left_eV_per_angstrom": 0.084, "dopants": {"V": {"effective_coordination_number": 3.81, "oxygen_bond_angstrom": 1.716, "share_of_its_oxygens_on_Si": 0.22, "share_of_its_oxygens_on_Hf": 0.57}, "W": {"effective_coordination_number": 5.1, "oxygen_bond_angstrom": 1.863, "share_of_its_oxygens_on_Si": 0.33, "share_of_its_oxygens_on_Hf": 0.11}}, "Si_O_Si_bridges": 43, "oxygens_on_one_Si": 10, "O_O_bonds": 0}, "structure_from_the_learned_potentials": {"cell_angstrom": [10.5, 10.5, 30.0], "elements": "Si O O O O Si Si O O O Si O Si O O Si Si O Si Si O O O O O O O Si O O Si O O O O O O O Si O Si Si O O Si O Si O O O O Si O O O O Si O O O Si O O Si O O Si O O Si Si Si O O O O Hf O O Hf Hf O O O O O Hf O O O O O Hf O O O Hf O O O O O O Hf O O Hf Hf Hf O O O O O Hf O O Hf Hf Hf O O Hf O O Hf O O O O Hf Hf O O Hf O Hf O Hf Hf O Hf Hf O O O O O O O O O O O O O O V V O W V V O V O W V O O O O O", "tags": "11111010010010001101010101001101001111001001101010010010000111100101101111211121121112111212112221221111212212122111111222222121212211222212222211111111111111111111111111111", "positions_angstrom": [[9.422, 9.175, 15.208], [7.186, 9.414, 11.839], [3.904, 0.281, 11.26], [7.398, 0.979, 13.248], [10.058, 7.662, 15.033], [1.683, 9.349, 5.755], [9.184, 6.75, 9.474], [3.358, 4.165, 8.35], [4.925, 0.256, 5.512], [8.144, 7.744, 10.218], [9.61, 0.079, 5.939], [5.833, 0.377, 7.979], [4.742, 1.564, 10.734], [0.012, 7.313, 8.631], [5.95, 8.423, 5.183], [5.747, 9.278, 8.249], [7.518, 2.23, 9.746], [10.23, 3.974, 14.64], [7.364, 8.308, 6.027], [6.341, 3.752, 11.759], [2.105, 6.207, 7.598], [0.591, 6.422, 12.736], [8.967, 1.576, 5.761], [7.657, 3.404, 12.647], [4.511, 8.769, 7.304], [5.759, 9.04, 9.775], [7.072, 8.589, 7.61], [4.584, 9.181, 5.709], [8.622, 1.753, 10.859], [1.628, 9.848, 12.137], [1.116, 0.447, 8.06], [5.179, 2.552, 14.7], [8.209, 4.13, 6.451], [3.106, 8.949, 5.032], [8.302, 9.164, 14.066], [3.12, 8.499, 10.446], [6.93, 3.711, 10.203], [6.231, 1.282, 10.124], [8.014, 2.541, 6.683], [8.266, 6.064, 8.351], [7.081, 9.907, 13.355], [0.682, 6.831, 7.226], [0.907, 7.991, 6.148], [10.353, 2.881, 16.926], [6.756, 8.308, 10.814], [1.533, 2.036, 8.045], [8.361, 1.971, 12.463], [8.243, 2.182, 8.255], [1.656, 5.442, 10.177], [2.145, 10.183, 7.066], [6.48, 2.259, 6.275], [2.542, 9.964, 10.808], [10.131, 0.107, 7.496], [10.202, 5.732, 6.57], [5.071, 2.718, 11.828], [7.892, 6.78, 5.858], [8.597, 5.654, 6.802], [3.987, 2.076, 7.085], [8.492, 9.428, 5.619], [9.705, 5.742, 10.648], [0.607, 5.479, 11.413], [3.965, 6.29, 9.543], [1.819, 1.5, 13.366], [5.31, 1.259, 6.716], [0.48, 10.253, 5.061], [3.658, 2.083, 9.671], [3.064, 2.584, 8.283], [1.562, 10.458, 9.58], [5.584, 7.347, 11.382], [2.675, 5.5, 8.918], [4.03, 7.231, 10.852], [0.827, 7.02, 14.251], [3.794, 7.947, 16.81], [7.286, 6.089, 17.239], [2.0, 9.171, 23.155], [0.063, 3.075, 19.707], [4.638, 1.526, 18.423], [10.05, 5.524, 17.088], [8.998, 9.171, 23.153], [3.484, 8.089, 18.84], [1.661, 7.052, 21.005], [3.75, 8.845, 24.967], [0.303, 5.247, 21.336], [8.365, 4.078, 18.7], [8.426, 8.891, 19.147], [1.996, 1.199, 22.953], [8.701, 8.117, 20.866], [2.072, 4.336, 17.568], [8.881, 1.06, 19.031], [5.499, 3.92, 23.153], [3.864, 5.039, 21.198], [9.0, 3.923, 23.157], [3.398, 4.292, 19.342], [0.01, 0.395, 21.107], [3.749, 1.152, 24.908], [0.248, 6.404, 24.918], [3.751, 10.284, 23.437], [5.574, 8.594, 18.9], [7.25, 6.403, 24.913], [2.0, 3.923, 23.152], [6.731, 7.848, 21.189], [4.787, 6.104, 18.783], [4.086, 7.792, 20.851], [5.562, 9.557, 20.674], [0.252, 3.593, 24.966], [8.954, 6.336, 19.661], [5.499, 7.699, 24.543], [0.248, 10.286, 23.438], [5.33, 6.518, 16.772], [7.248, 3.594, 24.968], [6.337, 8.365, 16.43], [0.248, 8.847, 24.966], [8.997, 1.2, 22.956], [7.211, 5.109, 21.288], [5.5, 6.264, 20.783], [5.064, 3.444, 18.876], [1.951, 3.261, 15.112], [9.069, 4.431, 20.716], [7.148, 9.653, 17.823], [8.998, 7.7, 24.544], [9.0, 6.451, 22.959], [3.751, 6.403, 24.915], [5.499, 2.448, 24.543], [5.497, 1.198, 22.957], [0.249, 1.153, 24.91], [2.17, 0.38, 20.209], [7.247, 8.844, 24.968], [0.893, 3.962, 12.039], [5.497, 6.446, 22.96], [0.057, 8.03, 21.408], [8.999, 2.448, 24.542], [1.998, 7.7, 24.547], [2.996, 2.247, 19.701], [7.634, 10.237, 21.312], [0.25, 5.038, 23.444], [5.5, 9.17, 23.151], [3.75, 5.037, 23.442], [7.25, 1.152, 24.914], [4.782, 9.516, 15.73], [7.25, 5.035, 23.441], [1.998, 6.451, 22.962], [1.999, 2.448, 24.539], [7.25, 10.286, 23.44], [3.749, 3.594, 24.967], [3.036, 10.341, 14.913], [4.707, 4.673, 16.32], [1.414, 5.884, 15.26], [3.643, 4.541, 13.893], [1.901, 8.843, 19.913], [0.984, 0.873, 18.487], [5.021, 6.728, 14.64], [1.902, 8.224, 14.128], [3.674, 2.199, 16.783], [5.644, 9.651, 13.982], [2.288, 6.328, 19.267], [3.374, 6.564, 12.19], [5.841, 5.121, 12.402], [4.03, 3.285, 15.499], [8.626, 5.598, 18.092], [0.217, 10.14, 14.747], [0.849, 4.397, 16.299], [4.509, 5.8, 13.326], [10.286, 2.002, 18.455], [9.819, 1.875, 13.158], [1.744, 9.983, 13.923], [3.828, 10.417, 21.332], [0.781, 2.923, 13.539], [8.854, 0.983, 20.854], [8.286, 2.536, 21.005], [3.502, 10.287, 18.72], [8.796, 9.692, 16.572], [5.653, 0.364, 16.856], [6.166, 0.51, 19.356]]}, "structure_after_r2SCAN": {"cell_angstrom": [10.5, 10.5, 30.0], "elements": "Si O O O O Si Si O O O Si O Si O O Si Si O Si Si O O O O O O O Si O O Si O O O O O O O Si O Si Si O O Si O Si O O O O Si O O O O Si O O O Si O O Si O O Si O O Si Si Si O O O O Hf O O Hf Hf O O O O O Hf O O O O O Hf O O O Hf O O O O O O Hf O O Hf Hf Hf O O O O O Hf O O Hf Hf Hf O O Hf O O Hf O O O O Hf Hf O O Hf O Hf O Hf Hf O Hf Hf O O O O O O O O O O O O O O V V O W V V O V O W V O O O O O", "tags": "11111010010010001101010101001101001111001001101010010010000111100101101111211121121112111212112221221111212212122111111222222121212211222212222211111111111111111111111111111", "positions_angstrom": [[9.528, 8.997, 15.212], [7.262, 9.405, 11.802], [3.896, 0.293, 11.266], [7.508, 0.876, 13.314], [10.118, 7.467, 15.086], [1.683, 9.349, 5.755], [9.211, 6.706, 9.483], [3.358, 4.165, 8.35], [4.925, 0.256, 5.512], [8.192, 7.705, 10.23], [9.61, 0.079, 5.939], [5.833, 0.377, 7.979], [4.732, 1.582, 10.738], [0.012, 7.313, 8.631], [5.95, 8.423, 5.183], [5.747, 9.278, 8.249], [7.525, 2.221, 9.753], [10.327, 3.639, 14.737], [7.364, 8.308, 6.027], [6.398, 3.731, 11.798], [2.105, 6.207, 7.598], [0.595, 6.285, 12.758], [8.967, 1.576, 5.761], [7.691, 3.295, 12.682], [4.511, 8.769, 7.304], [5.806, 9.051, 9.776], [7.072, 8.589, 7.61], [4.584, 9.181, 5.709], [8.612, 1.675, 10.844], [1.681, 9.7, 12.159], [1.116, 0.447, 8.06], [5.105, 2.207, 14.53], [8.209, 4.13, 6.451], [3.106, 8.949, 5.032], [8.507, 9.051, 13.977], [3.187, 8.482, 10.442], [6.998, 3.71, 10.244], [6.21, 1.307, 10.107], [8.014, 2.541, 6.683], [8.266, 6.064, 8.351], [7.234, 9.791, 13.352], [0.682, 6.831, 7.226], [0.907, 7.991, 6.148], [10.64, 2.614, 17.055], [6.802, 8.292, 10.796], [1.533, 2.036, 8.045], [8.408, 1.87, 12.46], [8.243, 2.182, 8.255], [1.678, 5.401, 10.188], [2.145, 10.183, 7.066], [6.48, 2.259, 6.275], [2.565, 9.928, 10.814], [10.131, 0.107, 7.496], [10.202, 5.732, 6.57], [5.081, 2.752, 11.811], [7.892, 6.78, 5.858], [8.597, 5.654, 6.802], [3.987, 2.076, 7.085], [8.492, 9.428, 5.619], [9.737, 5.658, 10.626], [0.626, 5.365, 11.424], [3.978, 6.278, 9.528], [1.894, 1.319, 13.392], [5.31, 1.259, 6.716], [0.48, 10.253, 5.061], [3.642, 2.086, 9.676], [3.064, 2.584, 8.283], [1.578, 10.433, 9.583], [5.638, 7.312, 11.345], [2.675, 5.5, 8.918], [4.077, 7.199, 10.848], [0.868, 6.81, 14.293], [3.918, 7.559, 16.913], [7.438, 5.712, 17.386], [2.169, 8.785, 23.222], [0.258, 2.641, 19.868], [4.742, 1.133, 18.398], [10.228, 5.262, 17.153], [9.168, 8.785, 23.22], [3.61, 7.744, 18.922], [1.805, 6.704, 21.096], [3.92, 8.459, 25.034], [0.466, 4.864, 21.402], [8.651, 3.709, 18.762], [8.518, 8.5, 19.133], [2.165, 0.812, 23.02], [8.843, 7.794, 20.886], [2.316, 4.135, 17.551], [9.055, 0.703, 19.125], [5.668, 3.534, 23.22], [4.052, 4.655, 21.263], [9.169, 3.537, 23.224], [3.565, 3.909, 19.409], [0.187, 0.015, 21.2], [3.918, 0.766, 24.974], [0.417, 6.018, 24.985], [3.92, 9.898, 23.504], [5.698, 8.227, 18.947], [7.419, 6.017, 24.98], [2.17, 3.537, 23.219], [6.894, 7.494, 21.23], [4.951, 5.725, 18.85], [4.266, 7.436, 20.916], [5.721, 9.203, 20.714], [0.421, 3.207, 25.034], [9.128, 5.983, 19.746], [5.668, 7.313, 24.61], [0.418, 9.9, 23.505], [5.482, 6.152, 16.886], [7.417, 3.207, 25.036], [6.493, 7.96, 16.453], [0.418, 8.461, 25.033], [9.166, 0.813, 23.024], [7.378, 4.747, 21.35], [5.663, 5.898, 20.864], [5.197, 3.052, 18.883], [2.119, 3.082, 15.094], [9.23, 4.069, 20.802], [7.232, 9.299, 17.842], [9.168, 7.313, 24.611], [9.17, 6.064, 23.026], [3.92, 6.017, 24.982], [5.668, 2.062, 24.61], [5.666, 0.812, 23.024], [0.418, 0.767, 24.977], [2.322, 0.035, 20.334], [7.417, 8.458, 25.035], [0.949, 3.854, 12.05], [5.666, 6.06, 23.027], [0.181, 7.651, 21.468], [9.169, 2.062, 24.61], [2.168, 7.314, 24.614], [3.112, 1.902, 19.737], [7.81, 9.88, 21.345], [0.419, 4.652, 23.511], [5.67, 8.784, 23.218], [3.919, 4.651, 23.509], [7.419, 0.766, 24.981], [4.902, 9.012, 15.67], [7.419, 4.649, 23.508], [2.167, 6.064, 23.029], [2.169, 2.062, 24.606], [7.42, 9.9, 23.507], [3.918, 3.208, 25.034], [3.209, 10.06, 14.864], [4.99, 4.372, 16.193], [1.461, 5.645, 15.252], [3.757, 4.45, 13.886], [2.057, 8.501, 20.044], [1.139, 0.499, 18.568], [4.999, 6.701, 14.7], [1.959, 8.004, 14.143], [3.829, 1.96, 16.776], [5.843, 9.412, 14.004], [2.439, 5.978, 19.369], [3.447, 6.495, 12.182], [5.953, 5.115, 12.467], [4.124, 3.02, 15.46], [8.822, 5.262, 18.18], [0.361, 9.95, 14.832], [1.024, 4.128, 16.353], [4.561, 5.75, 13.36], [10.471, 1.65, 18.56], [9.918, 1.761, 13.029], [1.857, 9.76, 13.95], [4.005, 10.062, 21.4], [0.878, 2.748, 13.53], [9.03, 0.642, 20.936], [8.427, 2.182, 21.098], [3.614, 9.942, 18.813], [8.838, 9.5, 16.55], [5.641, -0.1, 16.848], [6.3, 0.141, 19.347]]}, "run_times": ["melt and quench of 2 cells with the learned potential PET-MAD, 64 runs (173 atoms): 3,516 to 6,441 s each on 4 vCPUs (AMD EPYC).", "r²SCAN relaxation, 128 runs (173 atoms): 107 to 1,546 s each on 16 vCPUs (AMD EPYC, Intel Xeon).", "HSE06 single point, 4 runs (173 atoms): 647 to 3,188 s each on 16 vCPUs (AMD EPYC, Intel Xeon)."]}